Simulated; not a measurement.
{"formula": "BiSbO4", "space_group": "C2/c", "property": "the optical frequencies, with the atoms that move in each", "method": {"name": "lattice dynamics at Γ, starting from the crystal as relaxed in B3LYP", "program": "our DFT code", "run_in": "B3LYP", "as_run": ["Our DFT code calculated the vibrations at Γ by perturbation theory in B3LYP, for the relaxed crystal. The force constants come from a coarser k-mesh than usual, and are corrected by the change that r²SCAN shows between the two."], "in_general": "The harmonic frequencies at the zone centre of the primitive cell are calculated in the ground state's own method and magnetic order, for a metal or an insulator. They leave out the longitudinal shift, anharmonicity and the rest of the zone, so they can't show that a crystal is stable. Against 15 or more crystals' measurements, r²SCAN's and HSE06's highest frequency was typically 2 or 3% off, more if soft. Our DFT code gives the force constants, or VASP the forces on displaced atoms, from which our own scripts take them. The scripts impose the crystal's symmetry and the acoustic sum rule, and find the modes."}, "notes": ["Our DFT code calculated the vibrations at Γ by perturbation theory in B3LYP, for the relaxed crystal. The force constants come from a coarser k-mesh than usual, and are corrected by the change that r²SCAN shows between the two."], "values": {"lowest_optical_vibration_at_Γ_in_cm⁻¹": 60, "highest_vibration_at_Γ_without_the_longitudinal_shift_in_cm⁻¹": 766}, "structure": {"cell": {"a": 12.184, "b": 4.948, "c": 5.653, "beta": 102.26}, "sites": [["Bi", "4e", 0, 0.2277, 0.25], ["Sb", "4c", 0.25, 0.25, 0], ["O", "8f", 0.0972, 0.0911, 0.9576], ["O", "8f", 0.1901, 0.4988, 0.7206]], "relaxed_in": "B3LYP", "starting_structure": "a measured one from the Crystallography Open Database"}, "notes_on_the_results": {"notes": ["Optical vibrations at Γ in cm⁻¹, each with the element that has the largest share of its kinetic energy: 60 (100% Bi), 85 (44% Bi), 104 (100% O), 118 (46% Sb), 141 (98% Bi), 143 (97% Bi), 159 (41% O), 210 (70% O), 211 (78% Sb), 217 (98% O), 236 (98% O), 259 (75% O), 263 (81% O), 271 (71% Sb), 273 (69% Sb), 323 (69% O), 350 (100% O), 366 (86% O), 378 (100% O), 378 (96% O), 383 (100% O), 399 (55% O), 447 (100% O), 449 (100% O), 496 (91% O), 546 (100% O), 569 (100% O), 595 (95% O), 603 (94% O), 648 (96% O), 686 (96% O), 704 (100% O), 766 (100% O). In a polar crystal these are the transverse frequencies.", "Each element's frequency in cm⁻¹, if one of its atoms moved in every primitive cell, all in step, with the other atoms held, as a root mean square over sites and directions: Bi 124, Sb 258 and O 456. The root mean square of all the frequencies at Γ, with the three acoustic ones as zero, is 390 cm⁻¹."]}, "run_times": {"this_calculation": ["Our DFT code, B3LYP DFPT Γ-point phonons with their ground state (12 atoms, 30 k-points): 15 min on 16 vCPUs (AMD EPYC).", "Our DFT code, r²SCAN DFPT Γ-point phonons with their ground state, 2 runs (12 atoms): 8 s (30 k-points) and 23 s (100 k-points) on 16 vCPUs.", "Together these used 4.0 vCPU-hours."]}}